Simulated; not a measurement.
{"formula": "La6P3SeS2", "space_group": "C2/m", "property": "Bader charges", "method": {"name": "r²SCAN+rVV10, with Bader's analysis of the density", "program": "our DFT code", "known_error": "In our tests on over 100 crystals, our DFT code's and VASP's mean charges of an element differed by 0.01 e in the median, and by about 0.3 e at most, in perchlorates, where our DFT code's match a calculation with all the electrons."}, "notes": ["A Bader charge is not an oxidation state: in a salt it's usually smaller, and in an alloy it also counts how the atoms share the space.", "Our own script averages the atoms' charges, and gives any maximum of the density on a bond between two like atoms of a non-metal or metalloid to those atoms.", "Electrons between the atoms, as in an electride, count as an atom's unless the density has a maximum there."], "values": {"mean_charges_e": {"La": 1.65, "P": -1.83, "Se": -1.42, "S": -1.48}, "mean_basin_volumes_Å3": {"La": 22.6, "P": 31.8, "Se": 32.6, "S": 29.9}}, "structure": {"cell": {"a": 18.493, "b": 4.233, "c": 8.491, "beta": 103.37}, "sites": [["La", "4i", 0.1655, 0, 0.0864], ["La", "4i", 0.1705, 0, 0.5814], ["La", "4i", 0.499, 0, 0.7598], ["P", "2a", 0, 0, 0], ["P", "4i", 0.3339, 0, 0.6673], ["Se", "2c", 0, 0, 0.5], ["S", "4i", 0.3328, 0, 0.1663]], "relaxed_in": "r²SCAN+rVV10", "starting_structure": "a calculated one from the Alexandria database"}, "ground_state": {"method": "r²SCAN+rVV10", "program": "our DFT code", "energy_above_hull_meV_per_atom": 3, "magnetic_order": "none"}, "run_times": {"this_property": ["Our DFT code, r²SCAN+rVV10 single point with Bader charges (12 atoms, 288 k-points): 20 s on 16 vCPUs (AMD EPYC)."]}}